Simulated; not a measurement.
{"formula": "Rb2Cu2GeCl6", "space_group": "C2/m", "property": "spin–orbit splittings at the band edges", "method": {"name": "r²SCAN with spin–orbit coupling", "program": "dft", "known_error": "In our tests on 11 semiconductors with no atom heavier than tellurium, r²SCAN's split-off energies were typically 5% under the measured ones (in Carrier and Wei, arXiv:cond-mat/0403409), while its gaps are usually too narrow, and its spin splittings have had only one test against measurement (Sakano et al., arXiv:1205.3005)."}, "notes": ["The bands, and so the gap, were made self-consistent with spin–orbit coupling, with no atom moved.", "The crystal has an inversion, which with time reversal keeps every level twofold, so no band's spins are split.", "Coordinates of k are in the reciprocal axes of the conventional cell.", "The remaining notes are on the crystal's structure and ground state.", "r²SCAN binds monovalent Cu in halides too weakly against divalent Cu and the metal, by 0.3 to 0.5 eV for each Cu atom in our tests against measurement. So it makes the real CuCl, CuBr and CuI unstable, and halides with less Cu too stable.", "r²SCAN+rVV10 puts Cu's and Ag's filled d levels too high, so such a compound's gap is typically 1 to 2 eV too narrow, and can close."], "values": {"r²SCAN_gap_without_the_coupling_eV": 1.8, "r²SCAN_gap_with_the_coupling_eV": 1.78, "valence_top_at": "near k = (0, 0.39, 0.5)", "conduction_bottom_at": "zone-boundary point k = (0, 0, 0.5)", "valence_spin_splitting_meV": 0, "valence_spin_splitting_coefficient_α_eV_Å": 0, "conduction_spin_splitting_meV": 0, "conduction_spin_splitting_coefficient_α_eV_Å": 0}, "structure": {"cell": {"a": 12.587, "b": 7.277, "c": 7.361, "beta": 120.84}, "sites": [["Rb", "4i", 0.2328, 0, 0.7129], ["Cu", "4i", 0.446, 0, 0.2969], ["Ge", "2a", 0, 0, 0], ["Cl", "4i", 0.2433, 0, 0.1708], ["Cl", "8j", 0.0416, 0.2449, 0.295]], "relaxed_in": "r²SCAN+rVV10", "starting_structure": "a calculated one from the Alexandria database"}, "ground_state": {"method": "r²SCAN+rVV10", "program": "dft", "energy_above_hull_meV_per_atom": 88, "magnetic_order": "none"}, "notes_on_the_results": {"notes": ["Without the coupling, neither edge is a threefold level that lies clear of the other bands, so no split-off energy is given."]}, "run_times": {"this_property": ["r²SCAN single point, 2 runs (11 atoms): 10 s (36 k-points) and 21 s (5×5×5 k-mesh) on 4 vCPUs (Intel Xeon).", "r²SCAN single point with band energies (11 atoms, 36 k-points, bands at 86 k-points): 16 s on 16 vCPUs (Intel Xeon).", "r²SCAN single point with band energies, 2 runs (11 atoms, 36 k-points): 16 s (bands at 24 k-points) and 17 s (bands at 32 k-points) on 4 vCPUs (Intel Xeon).", "r²SCAN+SOC single point with band energies (11 atoms, 36 k-points, with a search for the band edges over many further k-points): 20 s on 16 vCPUs (Intel Xeon).", "Together these used 14 vCPU-minutes."]}}